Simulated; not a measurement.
{"formula": "Na2TbPuTe4", "space_group": "P2/m", "property": "band gap", "method": {"name": "HSE06, without phonons or spin–orbit coupling", "program": "our DFT code", "known_error": "We have no test on such magnets, and in our tests on four magnetic dioxides of actinides HSE06 missed the measured gap by 0.3 eV on average."}, "notes": ["Whether the gap is direct is judged in the zone of the magnetic cell, which is twice as large as the crystal's primitive cell and folds its bands.", "Spin–orbit coupling, which is left out, splits the 5f bands of plutonium, and may change this gap markedly.", "Real 4f levels can lie within the gap, and absorb light below it.", "HSE06 with spin–orbit coupling isn't set up here for magnets.", "The remaining notes are on the crystal's structure and ground state.", "Tb is calculated as trivalent, with its 4f electrons held in the core, so their moment and levels are left out. Its PAW file is pslibrary's, regenerated with an added f projector that was set by agreement with VASP.", "A partly filled 5f shell has several states in r²SCAN, and a calculation can end in one that is up to 0.1 eV per atom above the lowest, with another gap and another ranking of the magnetic orders.", "Spin–orbit coupling, which is left out, splits the 5f bands of plutonium, and may change the band gap markedly.", "r²SCAN+rVV10 can choose the wrong magnetic order, or give one to a crystal that really has none."], "caution": "The crystal's structure or ground state is in some doubt; see the notes after the results.", "values": {"band_gap_eV": 1.75, "gap_type": "direct", "least_direct_gap_eV": 1.75, "band_gap_with_spin_orbit_eV": null}, "structure": {"cell": {"a": 7.751, "b": 4.447, "c": 7.818, "beta": 109.15}, "sites": [["Na", "1a", 0, 0, 0], ["Na", "1e", 0.5, 0.5, 0], ["Tb", "1f", 0, 0.5, 0.5], ["Pu", "1g", 0.5, 0, 0.5], ["Te", "2m", 0.2411, 0, 0.7371], ["Te", "2n", 0.2492, 0.5, 0.2614]], "relaxed_in": "r²SCAN+rVV10", "starting_structure": "a calculated one from the Alexandria database"}, "ground_state": {"method": "r²SCAN+rVV10", "program": "our DFT code", "energy_above_hull_meV_per_atom": 0, "band_gap_eV": 0.72, "magnetic_order_without_4f_moments": "antiferromagnetic"}, "notes_on_the_results": {"notes": ["The remaining notes are on the crystal's structure and ground state.", "The ground state's moments on plutonium are the spins alone, without the orbital moments that spin–orbit coupling brings. The real moments on plutonium, and their order, may be quite different, or they may vanish."]}, "run_times": {"this_property": ["Our DFT code, HSE06 single point with band energies (16 atoms, 16 k-points, bands at 5 k-points, spin-polarised): 17 min on 16 vCPUs (Intel Xeon).", "Our DFT code, HSE06 single point with band energies (16 atoms, 16 k-points, bands at 5 k-points, spin-polarised): 14 min on 32 vCPUs (Intel Xeon).", "Our DFT code, PBEsol+U single point, 2 runs (16 atoms, 9 k-points, spin-polarised): 23 to 93 s each on 4 vCPUs (Intel Xeon).", "Our DFT code, PBEsol+U search for the lowest filling of the orbitals (16 atoms, 9 k-points, spin-polarised, light settings): 2.2 min on 4 vCPUs (Intel Xeon).", "Together these used 12 vCPU-hours."]}}